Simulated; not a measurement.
{"case": "Pd in place of Ni at the interface of NiSi(101) on Si(111)", "method": "The results below are calculated by density functional theory, and not measured. Each follows the name of its functional. The learned potential PET-MAD relaxed 203 starting structures. From its lowest, r²SCAN in our DFT code (PAW, 500 eV, Gaussian smearing of 0.1 eV) relaxed 21 to 0.02 eV/Å on a shifted 3×3 k-mesh, and gave the listed sites' values on 6×6. The slab has a dipole correction. Its two ends are held, at the distance that PET-MAD's relaxation or else the clean cell gave, unless r²SCAN's stress across it was over 0.3 GPa and so reset that. HSE06, also in our DFT code, ran on the whole cell at r²SCAN's structures. Its value is its difference from r²SCAN on 4×4, added to r²SCAN's. Taking that on 3×3 instead moves the energies and shifts that are given by up to 0.02 eV. For 4 of HSE06's sites our DFT code warned that a state with a gap or unpaired electrons might lie lower, which wasn't pursued. Band edges are the bulk crystal's in the same functional, placed in the cell by the potential at its atoms. For the lower density, only each region's lowest site, and any undistorted rival of a distorted one, were relaxed again by r²SCAN in a wider cell, with spin where they had it and values on 3×3. The meshes leave a change of under about 0.03 eV between the densities unresolved. A site has spin only where a moment is given. Nothing has spin–orbit coupling.", "check_against_measurements": "This method failed its check against measurements: r²SCAN missed 14 segregation and partition energies at silicides and germanides by 0.46 eV (root mean square), against 0.28 eV for guessing zero, though nearly all of those rest on one study each and about half weren't at equilibrium. Its shifts at the lowest site missed 22 measured changes in the effective barrier, mostly at unknown densities of dopant, by 0.26 eV, against 0.29 eV for guessing no change, and had the right sign for only 11 of the 15 that were 0.1 eV or more. No measurement tested the segregation energy from the semiconductor's interior, which site is lowest, the barriers themselves, or any value in HSE06 or at the lower density.", "numerical_checks": "In 24 cases at contacts, r²SCAN single points in VASP came within 0.08 eV of our DFT code's for one segregation energy each and any shift, and a finer k-mesh moved those by up to 0.04 eV. A longer search found no lower site for that energy but for a form of Se in Si that only a dense sheet can take. A slab thinner by a fifth moved four dopants' energies at one contact by up to 0.07 eV from the semiconductor's interior and 0.13 eV from the metal's.", "limits": "This is one ordered interface at 0 K, with one dopant atom in each cell. It has no steps, dislocations, vacancies, clusters or second phases, which can dominate a real sample, and nothing tests whether so much of the dopant would dissolve.", "interface": "Calculated figures here are r²SCAN's, unless another method is named. NiSi (MnP type, space group Pnma, with a = 5.11, b = 3.35 and c = 5.57 Å before straining) is laid with its (101) face on Si(111), and its [1 0 −1] direction along the semiconductor's [1 0 −1]. The semiconductor has r²SCAN's own lattice, and the contact is strained to fit it, by +1.9% along that direction and −0.4% across it. That leaves it under a mean tension of 2.4 GPa, which a relaxed film lacks. That stress lowers a dopant's energy inside the contact by about 0.08 eV for each 5 Å³ that it adds, and does the opposite for one that shrinks the crystal. This orientation was picked because it fits a small cell, and needn't be the one in which a real film grows. The Si ends in a plane of 4 Si. The next plane has 4 Si, and the one over it 4 Ni and 2 Si. At the interface, 3 Si lie off the contact's own sites, and are counted with it. The bonds from the semiconductor to the contact, up to 1.2 times the sum of the covalent radii, are 4 Si–Si of 2.31 to 2.40 Å. The slab has 29 Å of the semiconductor under 15 Å of the contact. The contact's far face is held on the strained crystal's sites, and is bare. Hydrogen closes every bond of the semiconductor's far face. The learned potential PET-MAD searched over where each crystal ends and how the two lie, with single atoms of Ni and Si added or removed, and r²SCAN relaxed 10 of its lowest structures. The lowest of those was taken. Short anneals with that potential then found no lower arrangement of the same atoms. The search may have missed a lower structure, and kept only abrupt ones, so any mixing or further reaction of the two crystals is left out. The structure wasn't compared with a measured one.", "definitions": "The segregation energy is that of the cell with Pd on the lowest site found at the interface, less that with it on the lowest found in one side's interior, both in place of Ni. It is negative where the dopant prefers the interface, which reaches from about 3.1 Å under the boundary to 3.5 Å over it. The boundary is the height at which Si, below, meets NiSi. The energies in sites count from that lowest site at the interface. Every cell is neutral and has one dopant, so in an interior too the dopants form a sheet. Its carriers can pass to the other side, 1 to 2 nm away, so that reference isn't a bulk crystal's at a set Fermi level. The shift is the doped cell's barrier for electrons less the clean cell's, from the electrostatic potential at the deep atoms of each side, so that it includes any band bending in the first 1 to 2 nm. The barrier for holes changes by as much the other way. A barrier lies between the Fermi level and a band edge of bulk Si, and is negative where the Fermi level is in that band. Pd was also tried in place of Si or as an interstitial, with DFT only where the potential put that near the lowest. Sites that replace different atoms are compared at the chemical potentials that the crystals Si and NiSi set.", "warnings": ["Some of these results are doubtful; see the notes after them."], "dopant_density_in_1e14_per_cm2": 1.95, "segregation_energy_eV": {"from the interior of NiSi": {"r2SCAN": -0.17, "HSE06": -0.12}}, "electron_barrier_shift_eV": {"r2SCAN": -0.02, "HSE06": -0.02}, "lowest_site_at_the_interface": {"relaxed_in": "r2SCAN", "place": "the second atomic layer of NiSi", "sort": "in place of Ni", "height_over_the_boundary_A": 2.3, "neighbours": "7 Si at 2.42 to 2.57 Å and 2 Ni at 2.79 to 2.87 Å", "replaces_atom": 101}, "barriers_eV": {"r2SCAN": {"clean": {"for electrons": 0.39, "for holes": 0.39}, "doped": {"for electrons": 0.37, "for holes": 0.41}}, "HSE06": {"clean": {"for electrons": 0.52, "for holes": 0.64}, "doped": {"for electrons": 0.5, "for holes": 0.66}}}, "at_a_lower_density_in_r2SCAN": {"dopant_density_in_1e14_per_cm2": 0.97, "segregation_energy_eV": {"from the interior of NiSi": -0.16}, "electron_barrier_shift_eV": 0.0, "neighbours_at_the_interface": "7 Si at 2.41 to 2.56 Å and 2 Ni at 2.77 to 2.92 Å"}, "over_all_sorts_of_site_in_r2SCAN": {"lowest_sort": {"at the interface": "as an interstitial", "inside Si": "as an interstitial", "inside NiSi": "in place of Ni"}, "segregation_energy_eV": {"from the interior of Si": -1.76, "from the interior of NiSi": -0.19}, "electron_barrier_shift_eV": 0.15}, "sites": [{"relaxed_in": "r2SCAN", "place": "the interior of Si", "sort": "as an interstitial", "height_over_the_boundary_A": -12.2, "neighbours": "10 Si at 2.42 to 2.82 Å", "counts_as_the_interface": false, "energy_eV": {"r2SCAN": 1.73}}, {"relaxed_in": "r2SCAN", "place": "the interface", "sort": "as an interstitial", "height_over_the_boundary_A": 1.0, "neighbours": "5 Si at 2.36 to 2.69 Å and 3 Ni at 2.73 to 2.84 Å", "largest_move_of_another_atom_A": 0.8, "counts_as_the_interface": true, "energy_eV": {"r2SCAN": -0.03, "HSE06": -0.02}, "electron_barrier_shift_eV": {"r2SCAN": 0.15, "HSE06": 0.21}}, {"relaxed_in": "r2SCAN", "place": "the second atomic layer of NiSi", "sort": "in place of Ni", "height_over_the_boundary_A": 2.3, "neighbours": "7 Si at 2.41 to 2.68 Å and 2 Ni at 2.84 to 2.86 Å", "replaces_atom": 88, "counts_as_the_interface": true, "energy_eV": {"r2SCAN": 0.05}, "electron_barrier_shift_eV": {"r2SCAN": 0.12}}, {"relaxed_in": "r2SCAN", "place": "the second atomic layer of NiSi", "sort": "in place of Ni", "height_over_the_boundary_A": 2.3, "neighbours": "7 Si at 2.42 to 2.57 Å and 2 Ni at 2.79 to 2.87 Å", "replaces_atom": 101, "counts_as_the_interface": true, "energy_eV": {"r2SCAN": 0.0, "HSE06": 0.0}, "electron_barrier_shift_eV": {"r2SCAN": -0.02, "HSE06": -0.02}}, {"relaxed_in": "r2SCAN", "place": "the second atomic layer of NiSi", "sort": "in place of Ni", "height_over_the_boundary_A": 2.3, "neighbours": "7 Si at 2.41 to 2.57 Å and 2 Ni at 2.78 to 2.87 Å", "replaces_atom": 88, "counts_as_the_interface": true, "energy_eV": {"r2SCAN": 0.03, "HSE06": 0.03}, "electron_barrier_shift_eV": {"r2SCAN": 0.0, "HSE06": 0.0}}, {"relaxed_in": "r2SCAN", "place": "the second atomic layer of NiSi", "sort": "in place of Ni", "height_over_the_boundary_A": 2.4, "neighbours": "7 Si at 2.44 to 2.61 Å and 1 Ni at 2.80 Å", "replaces_atom": 100, "counts_as_the_interface": true, "energy_eV": {"r2SCAN": 0.03}, "electron_barrier_shift_eV": {"r2SCAN": -0.03}}, {"relaxed_in": "r2SCAN", "place": "the interior of NiSi", "sort": "in place of Ni", "height_over_the_boundary_A": 8.6, "neighbours": "6 Si at 2.35 to 2.50 Å and 4 Ni at 2.68 to 2.76 Å", "replaces_atom": 115, "counts_as_the_interface": false, "energy_eV": {"r2SCAN": 0.17, "HSE06": 0.12}}, {"relaxed_in": "r2SCAN", "place": "the interior of NiSi", "sort": "in place of Ni", "height_over_the_boundary_A": 10.0, "neighbours": "6 Si at 2.36 to 2.49 Å and 4 Ni at 2.69 to 2.75 Å", "replaces_atom": 118, "counts_as_the_interface": false, "energy_eV": {"r2SCAN": 0.17}}], "change_in_an_electrons_potential_energy": {"about": "In r²SCAN, with the dopant on that lowest site: the median over the other atoms in slices of 4 Å, against the deep atoms of Si.", "height_over_the_boundary_A": [-30, -27, -23, -18, -14, -10, -6, -2, 2, 6, 10, 14, 16], "eV": [0.0, 0.0, 0.0, 0.0, 0.0, 0.0, 0.0, 0.0, -0.02, 0.01, 0.02, 0.02, 0.03]}, "structures": {"about": "Cartesian positions in Å, both relaxed in r²SCAN. The doped one has the lowest site at the interface, and began from PET-MAD's relaxed structure. Atoms count from 1.", "cell": [[0.0, 6.6678, 0.0], [-7.6993, 0.0, 0.0], [0.0, 0.0, 60.8106]], "boundary_z": 38.18, "held_atoms": [1, 2, 8, 9, 15, 16, 22, 23, 29, 30, 31, 32, 126, 127, 128, 129, 130, 131, 132, 133, 145, 146, 147, 148, 149, 150, 151, 152], "clean": ["Si -5.764 3.333 7.995", "Si -3.839 4.444 8.755", "Si -3.841 4.445 11.110", "Si -1.916 5.556 11.897", "Si -1.918 5.556 14.254", "Si -7.692 6.667 15.041", "Si -7.694 6.668 17.399", "Si -7.689 6.666 7.995", "Si -5.764 1.110 8.755", "Si -5.766 1.111 11.110", "Si -3.841 2.222 11.897", "Si -3.843 2.222 14.254", "Si -1.918 3.333 15.040", "Si -1.919 3.334 17.398", "Si -1.914 3.333 7.995", "Si -7.689 4.444 8.755", "Si -7.691 4.445 11.110", "Si -5.766 5.556 11.897", "Si -5.767 5.556 14.254", "Si -3.843 6.667 15.041", "Si -3.844 6.668 17.399", "Si -3.839 6.666 7.995", "Si -1.914 1.110 8.755", "Si -1.916 1.111 11.110", "Si -7.691 2.222 11.897", "Si -7.692 2.222 14.254", "Si -5.768 3.333 15.040", "Si -5.769 3.334 17.398", "H -5.764 3.333 6.500", "H -7.689 6.666 6.500", "H -1.914 3.333 6.500", "H -3.839 6.666 6.500", "Si -5.769 1.111 18.185", "Si -5.771 1.112 20.543", "Si -3.846 2.223 21.330", "Si -3.848 2.224 23.688", "Si -1.924 3.335 24.477", "Si -1.927 3.335 26.836", "Si -7.701 4.447 27.620", "Si -7.705 4.447 29.979", "Si -5.787 5.563 30.772", "Si -7.694 4.445 18.184", "Si -7.695 4.445 20.542", "Si -5.770 5.556 21.327", "Si -5.771 5.556 23.684", "Si -3.848 6.668 24.470", "Si -3.850 6.668 26.827", "Si -1.921 1.106 27.607", "Si -1.919 1.102 29.961", "Si -7.706 2.220 30.753", "Si -1.919 1.111 18.186", "Si -1.921 1.112 20.544", "Si -7.696 2.223 21.331", "Si -7.697 2.224 23.690", "Si -5.772 3.335 24.477", "Si -5.774 3.337 26.837", "Si -3.850 4.451 27.625", "Si -3.853 4.455 29.987", "Si -1.925 5.557 30.784", "Si -3.844 4.445 18.184", "Si -3.845 4.445 20.541", "Si -1.921 5.556 21.329", "Si -1.922 5.557 23.686", "Si -7.695 6.667 24.469", "Si -7.695 6.666 26.825", "Si -5.773 1.112 27.617", "Si -5.773 1.114 29.975", "Si -3.835 2.222 30.738", "Si -5.798 5.563 33.134", "Si -3.870 0.010 33.894", "Si -3.900 0.019 36.244", "Si -2.466 1.166 39.442", "Si -7.708 2.221 33.108", "Si -5.756 3.308 33.832", "Si -5.720 3.309 36.163", "Si -3.847 4.466 37.010", "Si -4.459 4.518 39.267", "Si -1.931 5.559 33.153", "Si -0.018 0.022 33.955", "Si -0.022 0.046 36.338", "Si -5.736 1.171 39.537", "Si -3.822 2.220 33.085", "Si -1.918 3.331 33.937", "Si -1.917 3.329 36.315", "Si -7.625 4.435 36.931", "Si -6.796 4.504 39.088", "Ni -0.251 4.511 40.892", "Ni -4.119 6.390 40.586", "Ni -2.935 6.154 42.953", "Ni -6.649 4.504 42.990", "Si -1.287 4.507 42.937", "Si -6.411 6.209 41.332", "Si -1.841 6.068 40.905", "Si -4.433 4.504 42.044", "Ni -4.482 4.506 44.382", "Ni -0.663 6.203 44.421", "Si -2.921 6.168 45.222", "Si -6.087 6.167 44.586", "Si -0.969 4.506 45.960", "Ni -0.275 1.161 40.704", "Ni -4.120 2.625 40.572", "Ni -2.932 2.857 42.950", "Ni -6.735 1.175 43.041", "Si -1.319 1.171 42.796", "Si -6.422 2.802 41.316", "Si -1.830 2.938 40.898", "Si -4.513 1.179 42.290", "Ni -4.459 1.173 44.488", "Ni -0.663 2.810 44.419", "Si -2.919 2.846 45.221", "Si -6.087 2.845 44.589", "Si -0.984 1.173 45.986", "Si -5.783 1.142 37.133", "Si -2.011 1.109 37.122", "Ni -7.106 6.168 46.731", "Ni -3.223 4.506 46.779", "Si -5.490 4.506 46.557", "Ni -0.964 4.506 48.223", "Ni -4.854 6.166 48.154", "Ni -3.620 6.172 50.486", "Ni -7.413 4.506 50.539", "Si -1.994 4.506 50.356", "Si -7.100 6.171 48.990", "Si -2.577 6.169 48.375", "Si -5.177 4.506 49.728", "Ni -5.131 4.506 51.980", "Ni -1.325 6.173 51.924", "Ni -0.077 6.173 54.255", "Ni -3.883 4.506 54.311", "Si -6.162 4.506 54.104", "Si -3.571 6.173 52.748", "Si -6.744 6.173 52.130", "Si -1.636 4.506 53.486", "Ni -7.107 2.845 46.732", "Ni -3.230 1.173 46.799", "Si -5.508 1.172 46.588", "Ni -0.968 1.173 48.227", "Ni -4.854 2.846 48.154", "Ni -3.620 2.840 50.486", "Ni -7.413 1.172 50.532", "Si -1.996 1.172 50.365", "Si -7.100 2.842 48.990", "Si -2.577 2.843 48.376", "Si -5.171 1.172 49.724", "Ni -5.131 1.172 51.980", "Ni -1.325 2.839 51.924", "Ni -0.077 2.839 54.255", "Ni -3.883 1.172 54.311", "Si -6.162 1.172 54.104", "Si -3.571 2.839 52.748", "Si -6.744 2.839 52.130", "Si -1.636 1.172 53.486"], "doped": ["Si -5.764 3.333 7.914", "Si -3.839 4.444 8.674", "Si -3.845 4.446 11.029", "Si -1.921 5.557 11.816", "Si -1.925 5.558 14.173", "Si -7.700 6.670 14.959", "Si -7.704 6.671 17.317", "Si -7.689 6.666 7.914", "Si -5.764 1.110 8.674", "Si -5.770 1.112 11.029", "Si -3.845 2.223 11.816", "Si -3.850 2.224 14.173", "Si -1.926 3.335 14.959", "Si -1.930 3.337 17.316", "Si -1.914 3.333 7.914", "Si -7.689 4.444 8.674", "Si -7.694 4.446 11.029", "Si -5.770 5.557 11.816", "Si -5.775 5.558 14.173", "Si -3.850 6.670 14.959", "Si -3.855 6.671 17.317", "Si -3.839 6.666 7.914", "Si -1.914 1.110 8.674", "Si -1.920 1.112 11.029", "Si -7.695 2.223 11.816", "Si -7.699 2.224 14.173", "Si -5.775 3.336 14.959", "Si -5.780 3.337 17.317", "H -5.764 3.333 6.419", "H -7.689 6.666 6.419", "H -1.914 3.333 6.419", "H -3.839 6.666 6.419", "Si -5.780 1.114 18.103", "Si -5.785 1.116 20.461", "Si -3.861 2.228 21.247", "Si -3.866 2.230 23.605", "Si -1.942 3.340 24.393", "Si -1.947 3.341 26.752", "Si -7.722 4.454 27.537", "Si -7.730 4.455 29.895", "Si -5.809 5.568 30.687", "Si -7.705 4.448 18.102", "Si -7.710 4.450 20.460", "Si -5.785 5.560 21.245", "Si -5.789 5.561 23.602", "Si -3.866 6.674 24.388", "Si -3.871 6.676 26.744", "Si -1.944 1.113 27.527", "Si -1.946 1.110 29.882", "Si -7.732 2.230 30.671", "Si -1.931 1.114 18.104", "Si -1.935 1.116 20.462", "Si -7.710 2.228 21.248", "Si -7.715 2.230 23.606", "Si -5.791 3.340 24.394", "Si -5.795 3.343 26.753", "Si -3.871 4.457 27.538", "Si -3.877 4.462 29.896", "Si -1.951 5.563 30.698", "Si -3.855 4.448 18.102", "Si -3.859 4.450 20.460", "Si -1.936 5.561 21.247", "Si -1.940 5.562 23.605", "Si -7.714 6.673 24.388", "Si -7.717 6.674 26.744", "Si -5.795 1.119 27.537", "Si -5.799 1.122 29.896", "Si -3.862 2.234 30.657", "Si -5.820 5.568 33.047", "Si -3.895 0.027 33.803", "Si -3.923 0.032 36.151", "Si -2.344 1.135 39.368", "Si -7.738 2.232 33.027", "Si -5.790 3.318 33.765", "Si -5.763 3.306 36.102", "Si -3.887 4.482 36.908", "Si -4.525 4.689 39.138", "Si -1.960 5.564 33.066", "Si -0.043 0.026 33.850", "Si -0.044 0.035 36.223", "Si -5.838 1.080 39.449", "Si -3.855 2.236 33.004", "Si -1.949 3.339 33.863", "Si -1.951 3.329 36.247", "Si -7.667 4.438 36.870", "Si -6.853 4.581 39.031", "Ni -0.233 4.554 40.887", "Ni -4.125 6.433 40.553", "Ni -2.927 6.150 42.960", "Ni -6.644 4.483 42.998", "Si -1.276 4.508 42.926", "Si -6.366 6.196 41.392", "Si -1.877 6.044 40.897", "Si -4.433 4.550 42.069", "Ni -4.470 4.502 44.388", "Ni -0.654 6.200 44.421", "Si -2.907 6.168 45.228", "Si -6.080 6.165 44.585", "Si -0.957 4.503 45.960", "Ni -0.255 1.054 40.663", "Pd -4.126 2.638 40.443", "Ni -2.903 2.858 42.943", "Ni -6.726 1.187 43.038", "Si -1.308 1.160 42.790", "Si -6.527 2.782 41.270", "Si -1.710 2.900 40.877", "Si -4.505 1.161 42.316", "Ni -4.447 1.178 44.502", "Ni -0.648 2.808 44.415", "Si -2.901 2.845 45.217", "Si -6.075 2.844 44.604", "Si -0.975 1.174 45.984", "Si -5.821 1.125 37.047", "Si -2.016 1.095 37.031", "Ni -7.100 6.169 46.730", "Ni -3.214 4.505 46.779", "Si -5.483 4.506 46.564", "Ni -0.961 4.505 48.224", "Ni -4.849 6.166 48.154", "Ni -3.618 6.171 50.486", "Ni -7.409 4.507 50.540", "Si -1.991 4.506 50.357", "Si -7.097 6.172 48.990", "Si -2.572 6.170 48.378", "Si -5.174 4.506 49.730", "Ni -5.131 4.506 51.980", "Ni -1.325 6.173 51.924", "Ni -0.077 6.173 54.255", "Ni -3.883 4.506 54.311", "Si -6.162 4.506 54.104", "Si -3.571 6.173 52.748", "Si -6.744 6.173 52.130", "Si -1.636 4.506 53.486", "Ni -7.100 2.844 46.735", "Ni -3.219 1.174 46.800", "Si -5.500 1.171 46.595", "Ni -0.964 1.173 48.227", "Ni -4.849 2.845 48.156", "Ni -3.618 2.840 50.486", "Ni -7.411 1.172 50.534", "Si -1.994 1.172 50.365", "Si -7.096 2.841 48.994", "Si -2.573 2.844 48.379", "Si -5.168 1.171 49.726", "Ni -5.131 1.172 51.980", "Ni -1.325 2.839 51.924", "Ni -0.077 2.839 54.255", "Ni -3.883 1.172 54.311", "Si -6.162 1.172 54.104", "Si -3.571 2.839 52.748", "Si -6.744 2.839 52.130", "Si -1.636 1.172 53.486"]}, "notes_on_the_results": {"warnings": ["In r²SCAN a site in the second atomic layer of NiSi is only 0.05 eV over the interface's lowest and gives a shift of +0.12 eV, so the shift hangs on which is taken."]}, "run_times": ["r²SCAN relaxation in our DFT code, 27 runs (152 to 304 atoms): 193 to 528 s each on 16 vCPUs (AMD EPYC, Intel Xeon).", "search of the dopant's sites with the learned potential PET-MAD (152 atoms): 641 s on 16 vCPUs (AMD EPYC).", "r²SCAN single point in our DFT code, 25 runs (2 to 304 atoms): 3 to 716 s each on 16 vCPUs (AMD EPYC, Intel Xeon).", "HSE06 single point in our DFT code, 10 runs (152 to 153 atoms): 273 to 515 s each on 32 vCPUs (AMD EPYC).", "HSE06 single point in our DFT code (2 atoms): 7 s on 16 vCPUs (AMD EPYC).", "HSE06 single point in our DFT code (8 atoms): 79 s on 16 vCPUs (AMD EPYC).", "r²SCAN band edges of a bulk crystal in our DFT code, 2 runs (2 atoms): 5 s each on 16 vCPUs (AMD EPYC).", "HSE06 band edges of a bulk crystal in our DFT code (2 atoms): 7 s on 16 vCPUs (AMD EPYC)."]}